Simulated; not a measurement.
{"formula": "K3SiTe3", "space_group": "C2/m", "property": "spin–orbit splittings at the band edges", "method": {"name": "r²SCAN with spin–orbit coupling", "program": "dft", "known_error": "In our tests on 11 semiconductors with no atom heavier than tellurium, r²SCAN's split-off energies were typically 5% under the measured ones (in Carrier and Wei, arXiv:cond-mat/0403409), while its gaps are usually too narrow, and its spin splittings have had only one test against measurement (Sakano et al., arXiv:1205.3005)."}, "notes": ["The bands, and so the gap, were made self-consistent with spin–orbit coupling, with no atom moved.", "The crystal has an inversion, which with time reversal keeps every level twofold, so no band's spins are split.", "Coordinates of k are in the reciprocal axes of the conventional cell.", "The remaining notes are on the crystal's structure and ground state.", "The gap in r²SCAN+rVV10 is typically 20 to 30% too narrow, by our tests."], "structure": {"cell": {"a": 9.602, "b": 13.567, "c": 8.82, "beta": 116.99}, "sites": [["K", "4e", 0.25, 0.25, 0], ["K", "4h", 0, 0.1579, 0.5], ["K", "4i", 0.2923, 0, 0.3249], ["Si", "4i", 0.3921, 0, 0.8605], ["Te", "4i", 0.1361, 0, 0.8783], ["Te", "8j", 0.0977, 0.3483, 0.2983]], "relaxed_in": "r²SCAN+rVV10", "starting_structure": "a measured one from the Crystallography Open Database"}, "values": {"r²SCAN_gap_without_the_coupling_eV": 2.21, "r²SCAN_gap_with_the_coupling_eV": 2.14, "valence_top_at": "zone-boundary point k = (0, 1, 0)", "conduction_bottom_at": "near k = (0.35, 0, 0.33)", "valence_spin_splitting_meV": 0, "valence_spin_splitting_coefficient_α_eV_Å": 0, "conduction_spin_splitting_meV": 0, "conduction_spin_splitting_coefficient_α_eV_Å": 0}, "ground_state": {"method": "r²SCAN+rVV10", "program": "dft", "energy_above_hull_meV_per_atom": 0, "magnetic_order": "none"}, "notes_on_the_results": {"notes": ["Without the coupling, neither edge is a threefold level that lies clear of the other bands, so no split-off energy is given."]}, "run_times": {"this_property": ["r²SCAN single point (14 atoms, 3×3×3 k-mesh): 11 s on 4 vCPUs (AMD EPYC).", "r²SCAN single point (14 atoms, 84 k-points): 10 s on 16 vCPUs (AMD EPYC).", "r²SCAN single point with band energies, 3 runs (14 atoms, 3×3×3 k-mesh): from 10 s (bands at 27 k-points) to 11 s (bands at 77 k-points) on 16 vCPUs (AMD EPYC), summing to 31 s.", "r²SCAN+SOC single point with band energies (14 atoms, 3×3×3 k-mesh, with a search for the band edges over many further k-points): 22 s on 16 vCPUs (AMD EPYC).", "Together these used 18 vCPU-minutes."]}}